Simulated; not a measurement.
{"material": "amorphous SiO₂/largely crystalline HfO₂ with an oxide layer of 50% La and 50% Na", "family": "dipole layers between amorphous silica and largely crystalline hafnia", "design": {"dopant": "Na", "codopant": "La", "share": 50}, "added_cations_1e14_per_cm2": {"La": 3.63, "Na": 3.63}, "method": "Learned potentials made this structure. NEP89 quenched the two films, and PET-MAD relaxed them, and then, with every mass set to 25 u, melted the middle of the stack at 5000 K, held it at 3200 K for 4.5 ps, cooled it to 1400 K in 9 ps and then to 100 K, and relaxed it. r²SCAN at 500 eV (PAW, Γ point, dipole correction) then relaxed it for up to 12 steps, towards 0.12 eV/Å. Atoms tagged 0 stayed where the potentials put them, and those tagged 2 moved as one body. The undoped stacks' and crystalline oxides' values were calculated beforehand in the DFT code, with the same PAW files. A threshold shift is the vacuum step of a blank, which is the same stack with a layer of HfO₂, less this stack's.", "check_against_measurements": "This method missed its check: for six elements, differences between mean shifts were 0.32 V off, where 0.25 was allowed and predicting no change gives 0.44. That supports a large change's direction, and not its size. The other quantities are unchecked. No measured shift was compared for Na.", "limits": "There is no silicon channel, gate metal or fixed charge, and the layer was put at the interface by hand. The potentials have no explicit long-range electrostatics. PET-MAD's energies favour large dipoles more than r²SCAN's do, so it probably exaggerates differences between layers. The slab's free faces can set its gap. The melt's height is fixed by an assumed volume for each oxide, which the added thickness mostly repeats.", "note": "This is one small glass. Its step scatters from glass to glass by 0.6 to 1.2 V, depending on the layer, so only the mean of many is a prediction. A state's shares are as the DFT code divides it among the atoms, and another division would give other shares.", "zero_of_the_shifts": "The blank only adds HfO₂ to HfO₂, which should shift nothing, yet its vacuum step lies 0.26 ± 0.05 V from that of the stack with no layer, for an unknown cause. So the zero of these shifts is unsure by about that much, and those from the blank were mostly more negative than the measured ones.", "threshold_shift_of_all_cells_V": {"mean": -1.167, "standard_error": 0.083, "cells": 125, "mean_from_the_stack_with_no_layer": -0.897}, "r2SCAN": {"vacuum_step_hafnia_less_silica_eV": 0.883, "slab_gap_eV": 3.377, "highest_filled_state_shares": {"O": 0.95, "Si": 0.0, "Hf": 0.05, "Na": 0.0, "La": 0.0}, "lowest_empty_state_shares": {"O": 0.65, "Si": 0.31, "Hf": 0.0, "Na": 0.03, "La": 0.0}, "threshold_shift_V": -2.705, "largest_force_left_eV_per_angstrom": 0.084, "dopants": {"La": {"effective_coordination_number": 5.38, "oxygen_bond_angstrom": 2.419, "share_of_its_oxygens_on_Si": 0.28, "share_of_its_oxygens_on_Hf": 0.8}, "Na": {"effective_coordination_number": 4.38, "oxygen_bond_angstrom": 2.374, "share_of_its_oxygens_on_Si": 0.76, "share_of_its_oxygens_on_Hf": 0.29}}, "Si_O_Si_bridges": 41, "oxygens_on_one_Si": 14, "O_O_bonds": 0}, "structure_from_the_learned_potentials": {"cell_angstrom": [10.5, 10.5, 29.0], "elements": "O O Si O O O O O O Si Si Si Si O O Si O Si O O O Si Si O O Si O O Si O O O O Si O Si Si O O Si O O O O O O O O Si O O O Si O O O O Si Si Si Si O Si Si O O O O O Si O O Hf O O Hf O Hf Hf O O O Hf Hf O O Hf O Hf O Hf O O O Hf O Hf O O O O O Hf O O O O O O O O O O O O O O O O Hf O O Hf Hf O O O Hf O O Hf Hf O O O Hf O O Hf Hf O Hf Hf Hf Na O La O O O O Na La O La O Na La O Na", "tags": "1100100101001000111011101110101010011110011010010110010101100001001110102121212121212111222222121111122122221112111121111112112222112222122121221111111111111111", "positions_angstrom": [[0.963, 4.793, 10.796], [4.523, 8.151, 9.998], [0.344, 5.976, 6.292], [9.718, 9.804, 5.48], [3.529, 4.333, 10.214], [4.152, 6.838, 7.979], [7.251, 0.693, 5.365], [8.206, 1.532, 11.59], [0.529, 8.757, 7.599], [7.422, 0.162, 11.364], [0.458, 9.596, 8.971], [3.5, 6.407, 6.552], [5.687, 6.342, 13.934], [6.832, 5.11, 6.842], [0.654, 3.058, 8.023], [5.507, 4.121, 6.71], [6.936, 10.381, 9.843], [9.094, 8.228, 11.109], [8.07, 5.725, 9.162], [6.113, 8.684, 7.984], [1.899, 2.291, 10.369], [5.047, 3.872, 9.856], [7.596, 5.461, 10.652], [4.323, 5.068, 6.095], [10.5, 7.81, 11.836], [1.468, 8.581, 11.645], [2.562, 3.712, 12.668], [5.189, 3.599, 8.218], [0.663, 2.128, 9.314], [5.562, 2.706, 5.838], [8.136, 6.881, 11.302], [8.28, 10.356, 7.568], [6.177, 0.518, 12.324], [6.818, 10.139, 8.251], [4.544, 0.043, 5.448], [9.182, 2.791, 11.464], [2.175, 3.849, 11.106], [4.34, 9.253, 12.202], [9.58, 8.956, 9.71], [5.759, 1.071, 6.002], [3.595, 9.379, 7.599], [5.108, 6.705, 12.399], [5.4, 2.509, 10.702], [9.48, 6.137, 7.222], [3.978, 1.581, 12.791], [8.721, 3.647, 7.572], [3.735, 7.748, 5.59], [1.595, 9.192, 10.075], [0.486, 8.895, 5.965], [9.786, 2.46, 10.024], [8.36, 4.243, 11.422], [1.92, 6.02, 6.77], [4.563, 8.34, 8.403], [5.898, 3.075, 13.377], [1.916, 9.595, 5.52], [6.043, 5.037, 10.446], [0.292, 7.362, 5.395], [4.218, 7.819, 11.598], [5.826, 1.427, 16.665], [8.717, 0.44, 6.096], [3.476, 9.358, 5.97], [0.119, 4.393, 5.813], [10.071, 3.192, 6.807], [5.46, 1.995, 12.277], [9.642, 1.796, 6.095], [0.574, 0.648, 8.595], [2.611, 7.39, 11.604], [1.591, 9.726, 12.713], [6.078, 0.036, 15.929], [8.234, 5.179, 7.709], [8.255, 9.378, 11.895], [5.866, 0.78, 7.598], [6.539, 6.073, 22.109], [8.602, 6.809, 17.914], [4.79, 7.187, 21.818], [5.001, 10.284, 19.437], [6.538, 4.7, 23.581], [3.766, 3.2, 14.214], [1.292, 3.41, 23.209], [6.611, 5.14, 17.181], [3.041, 4.701, 23.58], [6.614, 0.852, 20.007], [8.29, 8.66, 23.204], [2.714, 1.984, 17.021], [1.293, 9.915, 21.622], [3.041, 8.597, 15.394], [8.069, 5.289, 19.079], [0.772, 2.353, 17.404], [3.039, 6.073, 22.106], [3.04, 9.95, 23.581], [10.04, 0.827, 22.105], [10.04, 4.703, 23.581], [3.04, 2.26, 23.635], [6.54, 7.51, 23.634], [1.222, 10.125, 19.51], [1.292, 4.664, 21.625], [2.77, 8.532, 17.306], [2.088, 10.47, 17.619], [4.528, 8.762, 18.218], [4.727, 1.154, 17.863], [0.997, 7.574, 16.757], [8.288, 4.665, 21.626], [8.29, 3.409, 23.208], [9.941, 5.837, 19.959], [10.04, 2.261, 23.633], [3.039, 7.509, 23.631], [4.79, 1.938, 21.818], [10.04, 7.512, 23.632], [7.121, 2.378, 16.89], [5.046, 2.655, 15.83], [0.886, 5.954, 14.598], [8.288, 9.914, 21.621], [3.608, 6.337, 17.346], [10.19, 0.907, 20.006], [8.848, 0.589, 17.607], [3.073, 0.479, 20.001], [8.29, 7.189, 21.817], [2.919, 5.773, 20.009], [6.25, 5.777, 19.744], [0.056, 7.194, 18.515], [8.986, 3.559, 18.656], [8.746, 3.677, 15.431], [9.231, 2.429, 17.082], [6.54, 0.824, 22.108], [6.875, 9.128, 18.872], [0.759, 5.249, 17.745], [10.039, 9.953, 23.574], [1.291, 8.66, 23.205], [4.79, 9.911, 21.624], [1.292, 1.941, 21.818], [8.374, 10.338, 19.373], [1.933, 5.643, 16.244], [4.791, 4.662, 21.623], [6.541, 2.26, 23.634], [6.541, 9.951, 23.58], [4.791, 8.657, 23.207], [1.783, 8.23, 19.152], [8.29, 1.94, 21.817], [3.04, 0.824, 22.109], [6.694, 4.073, 15.534], [1.29, 7.19, 21.816], [4.302, 5.177, 18.909], [10.039, 6.075, 22.109], [4.791, 3.408, 23.207], [2.123, 6.197, 9.514], [7.189, 5.612, 14.074], [9.696, 5.013, 13.613], [2.891, 1.41, 15.117], [9.884, 8.96, 19.235], [10.128, 2.89, 12.732], [2.542, 3.799, 15.756], [1.304, 1.406, 13.299], [6.44, 7.78, 17.096], [5.735, 7.7, 14.799], [0.99, 3.787, 19.498], [4.804, 5.107, 14.616], [3.278, 0.39, 10.948], [4.402, 9.978, 14.314], [3.276, 3.51, 18.425], [0.976, 8.325, 14.552]]}, "structure_after_r2SCAN": {"cell_angstrom": [10.5, 10.5, 29.0], "elements": "O O Si O O O O O O Si Si Si Si O O Si O Si O O O Si Si O O Si O O Si O O O O Si O Si Si O O Si O O O O O O O O Si O O O Si O O O O Si Si Si Si O Si Si O O O O O Si O O Hf O O Hf O Hf Hf O O O Hf Hf O O Hf O Hf O Hf O O O Hf O Hf O O O O O Hf O O O O O O O O O O O O O O O O Hf O O Hf Hf O O O Hf O O Hf Hf O O O Hf O O Hf Hf O Hf Hf Hf Na O La O O O O Na La O La O Na La O Na", "tags": "1100100101001000111011101110101010011110011010010110010101100001001110102121212121212111222222121111122122221112111121111112112222112222122121221111111111111111", "positions_angstrom": [[0.884, 4.896, 10.389], [4.425, 8.188, 9.98], [0.344, 5.976, 6.292], [9.718, 9.804, 5.48], [3.464, 4.475, 10.064], [4.152, 6.838, 7.979], [7.251, 0.693, 5.365], [8.049, 1.718, 11.545], [0.529, 8.757, 7.599], [7.274, 0.336, 11.376], [0.458, 9.596, 8.971], [3.5, 6.407, 6.552], [5.457, 6.654, 13.933], [6.832, 5.11, 6.842], [0.654, 3.058, 8.023], [5.507, 4.121, 6.71], [6.859, 10.445, 9.841], [8.998, 8.391, 11.108], [8.044, 5.79, 9.128], [6.113, 8.684, 7.984], [1.867, 2.381, 10.337], [4.984, 3.982, 9.822], [7.509, 5.61, 10.605], [4.323, 5.068, 6.095], [10.389, 7.988, 11.868], [1.383, 8.698, 11.662], [2.375, 4.019, 12.476], [5.189, 3.599, 8.218], [0.62, 2.145, 9.32], [5.562, 2.706, 5.838], [8.022, 7.053, 11.225], [8.28, 10.356, 7.568], [6.029, 0.731, 12.336], [6.818, 10.139, 8.251], [4.544, 0.043, 5.448], [9.082, 2.938, 11.447], [2.075, 4.021, 10.896], [4.225, 9.455, 12.12], [9.54, 9.052, 9.696], [5.759, 1.071, 6.002], [3.595, 9.379, 7.599], [5.051, 6.907, 12.343], [5.277, 2.643, 10.7], [9.48, 6.137, 7.222], [3.784, 1.828, 12.78], [8.721, 3.647, 7.572], [3.735, 7.748, 5.59], [1.58, 9.157, 10.048], [0.486, 8.895, 5.965], [9.758, 2.474, 10.059], [8.275, 4.398, 11.368], [1.92, 6.02, 6.77], [4.563, 8.34, 8.403], [5.688, 3.37, 13.33], [1.916, 9.595, 5.52], [5.966, 5.178, 10.367], [0.292, 7.362, 5.395], [4.117, 7.993, 11.592], [5.304, 1.852, 16.635], [8.717, 0.44, 6.096], [3.476, 9.358, 5.97], [0.119, 4.393, 5.813], [10.071, 3.192, 6.807], [5.289, 2.216, 12.308], [9.642, 1.796, 6.095], [0.574, 0.648, 8.595], [2.525, 7.517, 11.7], [1.475, 9.947, 12.61], [5.532, 0.443, 15.929], [8.234, 5.179, 7.709], [8.162, 9.561, 11.882], [5.866, 0.78, 7.598], [5.833, 6.792, 21.945], [7.964, 7.368, 17.818], [4.084, 7.905, 21.654], [4.333, 10.861, 19.344], [5.832, 5.419, 23.417], [3.414, 3.564, 14.135], [0.586, 4.128, 23.045], [6.176, 5.526, 17.2], [2.335, 5.419, 23.416], [5.94, 1.474, 19.841], [7.585, 9.378, 23.041], [2.187, 2.538, 16.94], [0.587, 10.634, 21.458], [2.586, 8.924, 15.311], [7.47, 5.812, 19.007], [0.252, 2.882, 17.362], [2.333, 6.792, 21.942], [2.334, 10.669, 23.417], [9.334, 1.545, 21.941], [9.334, 5.422, 23.418], [2.334, 2.978, 23.471], [5.834, 8.228, 23.47], [0.524, 10.758, 19.352], [0.586, 5.383, 21.461], [2.112, 9.147, 17.202], [1.448, 11.03, 17.43], [3.827, 9.335, 18.164], [4.096, 1.675, 17.738], [0.428, 8.099, 16.616], [7.582, 5.383, 21.462], [7.585, 4.128, 23.044], [9.328, 6.448, 19.814], [9.334, 2.98, 23.469], [2.333, 8.228, 23.467], [4.084, 2.657, 21.654], [9.334, 8.231, 23.469], [6.589, 2.771, 16.999], [4.658, 3.076, 15.722], [0.471, 6.347, 14.523], [7.583, 10.633, 21.457], [3.198, 6.819, 17.316], [9.479, 1.546, 19.835], [8.34, 0.938, 17.483], [2.353, 1.162, 19.83], [7.584, 7.908, 21.653], [2.212, 6.398, 19.863], [5.632, 6.462, 19.617], [-0.591, 7.77, 18.358], [8.458, 4.105, 18.622], [8.31, 3.926, 15.463], [8.72, 2.813, 17.155], [5.834, 1.542, 21.944], [6.154, 9.669, 18.849], [0.242, 5.816, 17.597], [9.334, 10.671, 23.41], [0.585, 9.378, 23.041], [4.084, 10.63, 21.46], [0.586, 2.66, 21.654], [7.696, 10.827, 19.269], [1.53, 6.158, 16.196], [4.085, 5.381, 21.459], [5.835, 2.978, 23.47], [5.835, 10.669, 23.416], [4.085, 9.376, 23.043], [1.109, 8.862, 19.004], [7.584, 2.659, 21.653], [2.334, 1.542, 21.945], [6.282, 4.432, 15.584], [0.584, 7.908, 21.652], [3.704, 5.702, 18.983], [9.333, 6.794, 21.945], [4.085, 4.127, 23.043], [2.116, 6.472, 9.501], [6.939, 5.948, 14.149], [9.332, 5.177, 13.751], [2.483, 1.881, 15.038], [9.222, 9.486, 19.225], [9.973, 3.093, 12.744], [2.142, 4.298, 15.633], [1.113, 1.612, 13.183], [5.682, 8.148, 17.166], [5.362, 8.037, 14.744], [0.407, 4.399, 19.39], [4.527, 5.437, 14.565], [3.202, 0.566, 10.919], [4.006, 10.254, 14.25], [2.707, 4.061, 18.368], [0.47, 8.681, 14.421]]}, "run_times": ["melt and quench of 2 cells with the learned potential PET-MAD, 64 runs (160 atoms): 2,275 to 6,032 s each on 4 vCPUs (AMD EPYC, Intel Xeon).", "r²SCAN relaxation, 125 runs (160 atoms): 146 to 963 s each on 16 vCPUs (AMD EPYC, Intel Xeon).", "HSE06 single point, 4 runs (160 atoms): 442 to 851 s each on 16 vCPUs (AMD EPYC, Intel Xeon)."]}